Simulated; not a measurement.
{"step": "H in a bond of the channel → H on the interface's O, in a cell of charge +1", "site": "one of the stack's own O atoms", "place": "0.9 Å into the amorphous SiO₂ from interface 1, the Si face, (0001), of 4H-SiC under SiO₂", "stack": "SiO₂ on the polar faces of 4H-SiC", "series": ["a proton that crosses the interface in a stack of SiO₂ on the polar faces of 4H-SiC"], "model": "The clean cell has 282 atoms and is 11.1 × 11.1 Å in the plane. It repeats 15 Å of 4H-SiC and 11 Å of amorphous SiO₂, with no vacuum. In the plane the 4H-SiC has r²SCAN's lattice constant (a = 3.078 Å). The film is one small, fully bonded network of about 2.2 g/cm³, which stands in for the glass. Interface 1 has 11 Si–O bonds to the film, with one C adatom on three Si. Interface 2 has eight C–Si and three C–O bonds to the film. The cell is one of 48 networks that were annealed by switching bonds under a model of springs, with eight H atoms on chosen sorts of site. The learned potential PET-MAD relaxed the lowest, and r²SCAN chose among eight for a low energy, a clean gap, a small field in the channel and a usual density. The cell was aged until 47 anneals and pushes with PET-MAD proposed nothing that r²SCAN put 0.01 eV lower. r²SCAN then relaxed its atoms and its period. A real interface has many local structures, and this is only one.", "method": "Plane-wave PAW DFT in our DFT code, with waves that fade out about a cutoff of 510 eV and end at 561, the one k-point (¼, ¼, ¼) and 0.01 eV of Gaussian smearing. A model of springs sketched routes for this step, with its possible partners and the sides from which they meet. A learned potential followed those, and proposed 3 routes. The meta-GGA r²SCAN took a single point at each one's top, and relaxed the ends of each, with all atoms free in a fixed lattice. It ran a climbing-image nudged elastic band of five inner images on 2 of them, and the one with about the lowest top is given, with a preference for the named bonds and for low ends. The screened hybrid HSE06 then relaxed that route's ends and band again. The values in the double range-separated hybrid HISS are single points on HSE06's structures. A charge's periodic images are removed by this study's own solution of Komsa and Pasquarello's model for layered dielectrics. A band edge is the bulk's in the same functional, lined up by the potential in its layer. Every functional's start, top and end were solved with a search for lower electronic states. This is one step at one site of one model, and another mechanism can be lower. The energies have no vibrations, tunnelling or temperature.", "known_errors": "Against 10 measured activation energies of H₂'s reaction with dangling bonds and of the H's loss, with zero-point terms, HSE06 was 0.35 eV off on average (16% of their size). That missed our marks, but beat predicting no change between like cases. The others' mean misses were: HISS 0.36 eV (17%), r²SCAN 0.39 eV (18%). At the Si and Ge of a channel, its barriers counted from H₂ in the gas were on average 0.33 eV too low (21%), and its energies to free an H atom 0.48 eV too high (18%). Some of the measured barriers count from H₂ dissolved in the oxide, which could move that first error by 0.1 eV (6%) either way. Those are all in Si, SiGe, SiC or SiO₂, and no other material's, passivant's or step's energy was checked. In 162 cases drawn at random, a wider search from another seed found a top over 0.1 eV lower in r²SCAN for 11, by up to 1.05 eV (65% of its barrier). In 124 cases, VASP's r²SCAN barrier on the same structures differed by 0.01 eV on average (0.9%).", "notes": ["In r²SCAN another route's start, with the reactants placed otherwise, lies 0.07 eV under this one's, so the barrier from there is that much higher."], "conventions": "The reaction energy is the end's less the start's. Each is this route's own local minimum, with the reactants or the products side by side, and their lowest form can lie well under it. Atoms keep their numbers in the clean stack, but for added ones and the site's own H, which follow those, and z runs across the layers. Each near atom is given in one periodic image, so a bond may cross the cell's edge. An IAO charge is an atom's charge in our DFT code's intrinsic atomic orbitals. This thin cell's gap is wider than the bulk's, so it can hold a carrier on atoms that it would leave in a thick layer.", "bonds_in_HSE06": {"broken": ["C162–H283", "Si174–H283"], "formed": ["C162–Si174", "O253–H283"]}, "barrier_eV": {"HSE06": 0.44, "HISS": 0.61, "r²SCAN": 0.48}, "reverse_barrier_eV": {"HSE06": 1.17, "HISS": 1.25, "r²SCAN": 1.11}, "reaction_energy_eV": {"HSE06": -0.73, "HISS": -0.64, "r²SCAN": -0.63}, "agreement_of_the_functionals": {"spread_of_the_barrier": "0.17 eV, or 39% of HSE06's barrier", "all_give_the_reaction_energy_one_sign": true}, "paths": {"HSE06": {"distance_along_it_angstrom": [0.0, 0.51, 1.06, 1.53, 2.01, 2.46, 2.98], "uncorrected_energy_eV": [0.0, 0.04, 0.09, 0.44, -0.31, -0.68, -0.76], "lengths_angstrom": {"C162–Si174": [2.62, 2.33, 2.02, 1.97, 1.97, 1.95, 1.95], "C162–H283": [1.12, 1.13, 1.12, 1.39, 1.93, 2.3, 2.46], "Si169–H283": [2.19, 2.13, 1.93, 1.81, 2.01, 2.24, 2.32], "Si174–H283": [1.75, 1.8, 2.08, 2.32, 2.57, 2.83, 3.11], "O253–H283": [2.42, 2.2, 1.84, 1.3, 0.99, 0.99, 1.0]}}, "r²SCAN": {"distance_along_it_angstrom": [0.0, 0.56, 1.06, 1.61, 2.11, 2.56, 3.06], "uncorrected_energy_eV": [0.0, 0.05, 0.11, 0.48, -0.26, -0.59, -0.66], "lengths_angstrom": {"C162–Si174": [2.68, 2.38, 2.05, 1.97, 1.97, 1.95, 1.95], "C162–H283": [1.12, 1.13, 1.12, 1.41, 1.98, 2.33, 2.46], "Si169–H283": [2.21, 2.12, 1.96, 1.81, 2.04, 2.26, 2.33], "Si174–H283": [1.73, 1.78, 2.01, 2.32, 2.58, 2.84, 3.1], "O253–H283": [2.47, 2.21, 1.9, 1.3, 0.99, 0.99, 1.01]}}}, "hydrogen's_vibrations_in_r²SCAN": {"moving_atoms_with_all_others_held": ["H283"], "harmonic_modes_per_cm": {"start": [578, 929, 2697], "top": ["1316i", 858, 1552], "end": [742, 1410, 2795]}, "zero_point_energy_to_add_eV": {"barrier": {"H": -0.111, "D": -0.079}, "reverse_barrier": {"H": -0.157, "D": -0.111}, "reaction_energy": {"H": 0.046, "D": 0.033}}}, "rates": {"about": "Estimates as (kT/h) exp(−barrier/kT), with any zero-point term above, and with no entropy or tunnelling. They are for atoms that already lie as at that end, so the supply of a reactant isn't in them. A barrier under 0.15 eV has none, nor has a path with no top between its ends, or an end that is held or that lies over a dip. The isotope ratio is from the harmonic partition functions of the modes above. An error of 0.1 eV is a factor of 18 at 125 °C, and of 6 at 400 °C.", "forward at 125 °C": {"log10_per_second": {"HSE06": 8.8, "HISS": 6.6, "r²SCAN": 8.2}, "spread_in_decades": 2.2, "rate_over_that_with_D_for_every_moving_H": 2.9}, "forward at 400 °C": {"log10_per_second": {"HSE06": 10.7, "HISS": 9.4, "r²SCAN": 10.4}, "spread_in_decades": 1.3, "rate_over_that_with_D_for_every_moving_H": 2.0}, "reverse at 125 °C": {"log10_per_second": {"HSE06": 0.1, "HISS": -0.9, "r²SCAN": 0.9}, "spread_in_decades": 1.8, "rate_over_that_with_D_for_every_moving_H": 3.9}, "reverse at 400 °C": {"log10_per_second": {"HSE06": 5.6, "HISS": 5.0, "r²SCAN": 6.0}, "spread_in_decades": 1.0, "rate_over_that_with_D_for_every_moving_H": 2.3}}, "electrons_in_HSE06": {"gap of 4H-SiC, eV": 3.13, "start": {"iao_charges": {"H283": 0.13, "C162": -0.94, "Si169": 1.31, "O253": -0.91}}, "top": {"iao_charges": {"H283": 0.37, "C162": -1.1, "Si169": 1.29, "O253": -0.83}}, "end": {"iao_charges": {"H283": 0.41, "C162": -1.07, "Si169": 1.23, "O253": -0.74}}}, "ends_in_HSE06": {"start": [{"atom": "H283", "bonds_angstrom": {"C162": 1.121, "Si174": 1.75}, "bond_angles_degrees": [130.8]}, {"atom": "C162", "bonds_angstrom": {"H283": 1.121, "Si167": 1.879, "Si169": 1.892, "Si147": 1.917}, "bond_angles_degrees": [89.4, 95.6, 111.3, 111.9, 116.2, 131.0]}, {"atom": "Si169", "bonds_angstrom": {"O253": 1.618, "C157": 1.852, "C164": 1.883, "C162": 1.892}, "bond_angles_degrees": [101.5, 107.0, 109.1, 112.2, 112.8, 113.4]}, {"atom": "O253", "bonds_angstrom": {"Si215": 1.613, "Si169": 1.618}, "bond_angles_degrees": [162.0]}], "end": [{"atom": "H283", "bonds_angstrom": {"O253": 1.005}}, {"atom": "C162", "bonds_angstrom": {"Si169": 1.866, "Si167": 1.882, "Si147": 1.933, "Si174": 1.948}, "bond_angles_degrees": [105.3, 105.7, 109.8, 110.9, 111.1, 113.5]}, {"atom": "Si169", "bonds_angstrom": {"O253": 1.82, "C164": 1.863, "C162": 1.866, "C157": 1.868}, "bond_angles_degrees": [93.9, 105.2, 111.2, 111.9, 115.9, 117.8]}, {"atom": "O253", "bonds_angstrom": {"H283": 1.005, "Si215": 1.72, "Si169": 1.82}, "bond_angles_degrees": [103.5, 106.7, 148.9]}]}, "near_atoms_in_HSE06_angstrom": {"start": {"H283": [-0.42, -0.7, -0.7], "O253": [1.23, 0.38, 0.7], "C162": [-0.31, 0.05, -1.52], "Si169": [1.43, 0.45, -0.9], "Si167": [-1.68, 1.18, -0.91], "O238": [-1.85, 0.96, 0.71], "Si174": [-0.96, -2.36, -0.73], "O241": [-1.14, -2.41, 0.85], "Si215": [1.38, 0.66, 2.28], "C157": [1.84, 2.16, -1.49], "C164": [2.63, -0.86, -1.53], "O232": [0.06, 1.39, 2.87], "Si147": [-0.37, -0.14, -3.42], "C154": [-1.24, 2.91, -1.41], "O250": [1.61, -0.8, 2.97], "C161": [0.53, -3.13, -1.45], "Si170": [0.54, 3.36, -0.9], "O230": [0.7, 3.55, 0.73], "C151": [-3.34, 0.63, -1.6], "C156": [-2.56, -2.38, -1.57], "O278": [2.64, 1.66, 2.46], "C125": [0.06, 1.6, -3.99], "C132": [0.92, -1.37, -4.03], "Si142": [1.8, 2.12, -3.43], "Si149": [2.63, -0.86, -3.43], "Si180": [4.34, -0.37, -0.93]}, "top, those over 0.1 Å from the start": {"H283": [0.0, 0.0, 0.0], "O253": [1.05, 0.35, 0.68], "C162": [-0.36, -0.16, -1.33], "Si174": [-0.85, -2.0, -0.81], "O241": [-1.07, -2.24, 0.81]}, "end, those over 0.1 Å from the start": {"H283": [-0.09, 0.54, 0.85], "O253": [0.91, 0.46, 0.79], "C162": [-0.38, -0.18, -1.48], "Si169": [1.32, 0.37, -0.97], "Si167": [-1.68, 1.09, -0.96], "O238": [-1.77, 0.89, 0.71], "Si174": [-0.85, -1.96, -0.84], "O241": [-1.05, -2.19, 0.79], "Si215": [1.42, 0.7, 2.42], "O232": [0.1, 1.4, 3.0], "O250": [1.71, -0.77, 2.96]}}, "other_routes_in_r²SCAN": ["Its top lies 0.09 eV over the given one's."], "run_times": ["r²SCAN relaxation in our DFT code (282 atoms): 48 s on 16 vCPUs (AMD EPYC).", "r²SCAN single point with a search for lower states in our DFT code, 4 runs (282 to 283 atoms): 100 to 344 s each on 16 vCPUs (AMD EPYC, Intel Xeon).", "sketches of the reaction's routes from a model of springs: 5 s on 2 vCPUs (AMD EPYC).", "searches for saddles and their ends with a learned potential, and not DFT (283 atoms): 27 s on one shared H100.", "r²SCAN single point in our DFT code, 3 runs (283 atoms): 36 to 48 s each on 16 vCPUs (AMD EPYC).", "r²SCAN relaxation of a reaction's end in our DFT code, 6 runs (283 atoms): 74 to 384 s each on 16 vCPUs (AMD EPYC, Intel Xeon).", "r²SCAN elastic band in our DFT code, 2 runs (283 atoms): 538 to 680 s each on 16 vCPUs (AMD EPYC).", "HSE06 relaxation in our DFT code (282 atoms): 221 s on 16 vCPUs (AMD EPYC).", "HSE06 single point with a search for lower states in our DFT code (282 atoms): 29 s on one H200.", "HSE06 relaxation of a reaction's end in our DFT code, 2 runs (283 atoms): 205 to 272 s each on 16 vCPUs (AMD EPYC, Intel Xeon).", "HSE06 elastic band in our DFT code (283 atoms): 2,943 s on 32 vCPUs (AMD EPYC).", "HSE06 single point with a search for lower states in our DFT code, 3 runs (283 atoms): 728 to 1,581 s each on 32 vCPUs (AMD EPYC, Intel Xeon).", "HISS single point with a search for lower states in our DFT code, 3 runs (283 atoms): 500 to 681 s each on 32 vCPUs (AMD EPYC, Intel Xeon).", "HISS single point with a search for lower states in our DFT code (282 atoms): 53 s on one H200.", "r²SCAN displacements of hydrogen in our DFT code, 3 runs (283 atoms): 147 to 190 s each on 16 vCPUs (AMD EPYC, Intel Xeon)."]}